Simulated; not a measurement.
{"formula": "KCuUSe3", "space_group": "Cmcm", "property": "dielectric response", "method": {"name": "r²SCAN+rVV10 finite displacements for the vibrations and the Born charges, by forces and Berry phases, and HSE06 perturbation theory for the electronic permittivity, at 0 K, in its magnetic order", "program": "dft", "known_error": "In our tests of this method on magnetic insulators in which HSE06 gave a value, most of them with a U, the electronic permittivity was typically 5% from the measured one (12 crystals, whose mean errors reached 10%), and the static one typically 7% (15, many measured at room temperature, whose mean errors reached 21%)."}, "notes": ["The indices and the reflectance, at normal incidence, hold well below the gap and above the vibrations, and the polarisability is by Clausius and Mossotti's relation. A single permittivity is a mean over directions, and the single index and the reflectance follow from the mean electronic permittivity. The principal indices are listed lowest first, and the birefringence is their spread.", "Tensors have x along a and y in the plane of a and b, and a Born tensor is that of the atom at its site's listed position, with a row for each direction of the field. An element's sites are numbered in the structure's order.", "The listed frequencies are harmonic, at Γ and transverse, with each degenerate set given once. Stability away from Γ wasn't calculated.", "The values leave out spin–orbit coupling.", "The remaining notes are on the crystal's structure and ground state.", "A partly filled 5f shell has several states in r²SCAN, and a calculation can end in one that is up to 0.1 eV per atom above the lowest, with another gap and another ranking of the magnetic orders.", "The ground state's moments on uranium are the spins alone, without the orbital moments that spin–orbit coupling brings. The real moments on uranium, and their order, may be quite different, or they may vanish.", "r²SCAN puts the filled 5f levels of uranium too high and the empty ones too low, so the real gap may be much wider than r²SCAN's.", "r²SCAN+rVV10 can choose the wrong magnetic order, or give one to a crystal that really has none."], "caution": "Some of these results are doubtful; see the notes after them.", "values": {"static_permittivity": 11.2, "electronic_permittivity": 6.13, "ionic_permittivity": 5.1, "refractive_index": 2.48, "principal_refractive_indices": [2.099, 2.631, 2.656], "birefringence": 0.557, "reflectance_below_the_gap": 0.18, "electronic_polarisability_Å3_per_formula_unit": 23.5, "static_permittivity_tensor": [[12.8, 0, 0], [0, 6.68, 0], [0, 0, 14.2]], "electronic_permittivity_tensor": [[6.92, 0, 0], [0, 4.41, 0], [0, 0, 7.05]], "born_charges_e": [{"site": "K", "mean": 1.34, "tensor": [[1.09, 0, 0], [0, 1.72, 0], [0, 0, 1.2]]}, {"site": "Cu", "mean": 0.19, "tensor": [[0.4, 0, 0], [0, 0.25, 0], [0, 0, -0.07]]}, {"site": "U", "mean": 4.42, "tensor": [[5.58, 0, 0], [0, 1.74, 0.34], [0, -0.01, 5.92]]}, {"site": "Se1", "mean": -1.99, "tensor": [[-1.16, 0, 0], [0, -0.84, 0], [0, 0, -3.98]]}, {"site": "Se2", "mean": -1.98, "tensor": [[-2.96, 0, 0], [0, -1.44, 0.13], [0, 0.39, -1.53]]}], "infrared_active_frequencies_cm-1": [38, 78, 81, 90, 95, 109, 115, 125, 147, 155, 160, 165, 178, 185, 198, 201], "permittivity_that_each_adds": [0.02, 0.03, 0.05, 0.01, 1.18, 0.0, 0.05, 0.41, 1.73, 0.19, 0.11, 0.47, 0.03, 0.66, 0.13, 0.03], "other_optical_frequencies_cm-1": [51, 62, 66, 79, 95, 103, 115, 117, 127, 142, 147, 153, 159, 164, 187, 195, 201], "highest_polar_longitudinal_frequency_cm-1": 224}, "structure": {"cell": {"a": 4.09, "b": 14.267, "c": 10.7}, "sites": [["K", "4c", 0, 0.2547, 0.25], ["Cu", "4c", 0, 0.534, 0.25], ["U", "4a", 0, 0, 0], ["Se", "4c", 0, 0.9345, 0.25], ["Se", "8f", 0, 0.3694, 0.5645]], "relaxed_in": "r²SCAN+rVV10", "starting_structure": "a calculated one from the Materials Project"}, "ground_state": {"method": "r²SCAN+rVV10", "program": "dft", "energy_above_hull_meV_per_atom": 0, "magnetic_order": "ferromagnetic", "kind_of_order_is_decided_in_this_method": false}, "notes_on_the_results": {"notes": ["Perturbation theory here doesn't take r²SCAN with spin, so the electronic permittivity is HSE06's, on the same structure. The field's k-mesh was a little too coarse. So HSE06's response is corrected by half of the change that PBEsol+U shows from that mesh to a converged one, since HSE06's electronic permittivity changed by about that share in our tests. Uncorrected, the mean electronic permittivity is 6.01.", "Of the 5.10 that the ions add to the mean permittivity, 1.73 comes from the vibration at 147 cm⁻¹ (kinetic energy 66% Se and 27% U), 1.18 from that at 95 cm⁻¹ (35% Se, 26% Cu, 21% U and 19% K) and 0.66 from that at 185 cm⁻¹ (77% Se and 21% U). The polar vibrations' mean frequency, weighted by what each adds and taken over inverse squares, is 129 cm⁻¹. That leaves out those under 81 cm⁻¹, which together add only 0.06.", "The lowest optical vibration's kinetic energy is 54% U, 34% Se and 12% K, and the highest one's 51% Se and 40% Cu.", "Where the gap without exact exchange is narrow or closed, as it is here, HSE06's electronic permittivity can be far off.", "The structure's symmetry forbids piezoelectricity.", "For comparison, the crystal was relaxed again and calculated wholly in PBEsol, with a U of 4 eV on uranium, without dispersion forces. Its volume there is 0.2% larger. Its gap on the k-mesh is then 1.23 eV. That gives a mean electronic permittivity of 7.05 and a static one of 13.4, with the lowest vibration at 35 cm⁻¹. That relaxation, and any run in PBEsol with phonons or Berry phases, count in this record's times, but not in its values.", "The remaining notes are on the crystal's structure and ground state.", "The magnetic order is undecided, since the lowest states are too close to rank with confidence."]}, "run_times": {"this_property": ["r²SCAN+rVV10 finite-difference Γ-point phonons with their ground state (12 atoms, 144 k-points, spin-polarised): 18 min on 16 vCPUs (AMD EPYC).", "r²SCAN+rVV10 single point with Berry-phase polarisation, 16 runs (12 atoms, 324 k-points, spin-polarised): 3.6 to 16 min each on 16 vCPUs, summing to 2.6 h.", "HSE06 single point (12 atoms, 24 k-points, spin-polarised): 9.2 min on 16 vCPUs (AMD EPYC).", "HSE06 DFPT permittivity and Born charges with their ground state (12 atoms, 24 k-points, spin-polarised): 40 min on 32 vCPUs (Intel Xeon).", "PBEsol+U single point, with its SCF unconverged (12 atoms, 48 k-points, spin-polarised): 2.1 min on 4 vCPUs (AMD EPYC).", "PBEsol+U single point (12 atoms, 48 k-points, spin-polarised): 1.8 min on 16 vCPUs (AMD EPYC).", "PBEsol+U single point, 7 runs (12 atoms, spin-polarised): from 16 s (24 k-points, light settings) to 2.0 min (144 k-points) on 4 vCPUs, summing to 5.8 min.", "PBEsol+U search for the lowest filling of the orbitals, 3 runs (12 atoms, 10 k-points, spin-polarised, light settings): 16 s to 4.0 min each on 4 vCPUs, summing to 4.5 min.", "PBEsol+U single point with band energies, 2 runs (12 atoms, 144 k-points, bands at 53 k-points, spin-polarised): 32 to 46 s each on 16 vCPUs.", "PBEsol+U single point with band energies, 3 runs (12 atoms, 144 k-points, spin-polarised): from 68 s (bands at 11 k-points) to 2.8 min (bands at 19 k-points) on 4 vCPUs, summing to 5.1 min.", "PBEsol+U DFPT permittivity and Born charges with their ground state (12 atoms, 24 k-points, spin-polarised): 2.8 min on 16 vCPUs (Intel Xeon).", "PBEsol+U DFPT permittivity and Born charges with their ground state (12 atoms, 96 k-points, 720-point k-mesh for the field's response in a reduced basis, spin-polarised): 15 min on 32 vCPUs (Intel Xeon).", "PBEsol+U relaxation (12 atoms, 48 k-points, spin-polarised, 6 steps): 4.1 min on 4 vCPUs (AMD EPYC).", "PBEsol+U DFPT Γ-point phonons, permittivity and Born charges with their ground state (12 atoms, 96 k-points, 720-point k-mesh for the field's response in a reduced basis, spin-polarised): 28 min on 32 vCPUs (Intel Xeon).", "Together these used 96 vCPU-hours."]}}